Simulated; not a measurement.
{"formula": "WMo2", "space_group": "Fmmm", "property": "surface energy and work function", "of": {"face": "(0 0 1)", "termination": "Mo, with W at 2.23 Å beneath it as cut"}, "method": {"name": "r²SCAN on a slab", "program": "dft", "known_error": "In our r²SCAN tests, work functions were 0.2 eV too low on average and up to 0.7 (37 faces of 16 crystals), and five elements' mean surface energies within 21% of measurement; compounds' are untested."}, "notes": ["The surface stress is rough: in our test on one face of a metal, it went from 0.8 to 1.9 N/m with the mesh and the thickness.", "The cut breaks 56.7 Mo–Mo (2.73 to 3.15 Å) bonds per nm², for the two new faces together.", "The slab is bare and stoichiometric. A learned potential (PET-OMat) chose its cut and starting positions, from which r²SCAN relaxed it. A reconstruction may have been missed, and no other thickness was tried.", "The values leave out spin–orbit coupling."], "values": {"surface_energy_J_per_m2": 3.06, "work_function_eV": 4.57, "tensile_surface_stress_averaged_over_directions_N_per_m": 2.9, "outer_atoms_move_out_from_slab_middle_A": {"Mo": -0.09}}, "structure": {"cell": {"a": 3.157, "b": 4.467, "c": 13.391}, "sites": [["W", "4a", 0, 0, 0], ["Mo", "8i", 0, 0, 0.3332]], "relaxed_in": "r²SCAN", "starting_structure": "a calculated one, made by putting other elements into a structure from the Materials Project or the Crystallography Open Database and relaxing it with the learned potential PET-OMat", "slab": {"atoms": 6, "thickness_A": 13.4, "surface_cell": {"a": 2.74, "b": 2.74, "gamma": 109.5}}}, "ground_state": {"method": "r²SCAN", "program": "dft", "energy_above_hull_meV_per_atom": 6, "magnetic_order": "none"}, "run_times": {"this_property": ["The learned potential PET-OMat, first guess at the structure, which DFT may not use (3 atoms): 7 s on 4 vCPUs (Intel Xeon).", "The learned potential PET-OMat, screening and relaxations of candidate slabs, 3 runs (at most 112 atoms): from 23 s (1 face) to 73 s (13 faces) on 16 vCPUs (AMD EPYC), summing to 2.0 min.", "r²SCAN relaxation in a fixed cell (6 atoms, 196 k-points, cell with vacuum, 3 steps): 19 s on 4 vCPUs (Intel Xeon 6975P-C).", "r²SCAN relaxation in a fixed cell, 3 runs (cell with vacuum): from 19 s (18 atoms, 84 k-points, 6 steps) to 79 s (36 atoms, 42 k-points, 5 steps) on 16 vCPUs, summing to 2.3 min.", "r²SCAN single point, 5 runs: from 42 s (3 atoms, 4,000 k-points) to 2.0 min (6 atoms, 2,080 k-points) on 4 vCPUs (Intel Xeon), summing to 6.1 min.", "r²SCAN single point, 3 runs (cell with vacuum): from 46 s (18 atoms, 160 k-points) to 93 s (36 atoms, 80 k-points) on 16 vCPUs (Intel Xeon), summing to 3.1 min.", "Together these used 2.4 vCPU-hours.", "These runs were for 4 cuts of its faces together."]}}